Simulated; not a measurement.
{"formula": "SrNi2AsN", "space_group": "Cmcm", "property": "magnetocrystalline anisotropy and orbital moments", "method": {"name": "r²SCAN with spin–orbit coupling, in the projected form, by second variation, summed by tetrahedra, without the spins' canting", "program": "dft", "known_error": "On 20 ferromagnetic metals in our tests, given their measured structures and orders, it had the measured easy direction for 16 and the anisotropy constant within a factor of two for 10, but another order can reverse its sign. r²SCAN has no unique form for spins that can tilt. On 60 random magnets with small cells, in the DFT code but with smearing, older PAW data and coarser k-meshes, the spin–orbit part in its multicollinear form, which we trust less, differed from the projected form's by a median of 21%, and had the other sign for 6."}, "notes": ["The anisotropy is for 0 K, and includes the dipolar energy. We haven't tested the orbital moments against measurements.", "The remaining notes are on the crystal's structure and ground state.", "r²SCAN can give a metal moments that are too large, or that the real one lacks, and can choose the wrong order."], "caution": "The crystal's structure or ground state is in some doubt; see the notes after the results.", "structure": {"cell": {"a": 3.873, "b": 11.157, "c": 6.847}, "sites": [["Sr", "4c", 0, 0.4558, 0.25], ["Ni", "8f", 0, 0.1592, 0.0565], ["As", "4c", 0, 0.7304, 0.25], ["N", "4a", 0, 0, 0]], "relaxed_in": "r²SCAN", "starting_structure": "a calculated one from the Alexandria database"}, "values": {"anisotropy_constant_MJ_per_m3": 0.58, "anisotropy_energy_meV_per_magnetic_atom": 0.13, "easy_axis": "c", "hard_axis": "[1 −0.73 0]", "direction_is_clear_of_the_k_point_error": true, "orbital_moments_μB": {"spins along c": {"Ni": 0.041}, "spins along [1 0.17 0]": {"Ni": 0.034}}}, "ground_state": {"method": "r²SCAN", "program": "dft", "energy_above_hull_meV_per_atom": 71, "magnetic_order": "antiferromagnetic"}, "notes_on_the_results": {"notes": ["In the calculated order, spins are parallel out to 2.65 Å, and opposed in half of the Ni–Ni pairs at 2.91 Å and in none at 3.64 Å. The real crystal's pattern can be another.", "Spin–orbit coupling is added to the collinear state by second variation. In r²SCAN the spin moments within atomic spheres are Ni ±0.59, N ±0.42 μB. The magnetic atoms are taken to be those of Ni.", "The easiest direction is c. Spins along [1 0.17 0] cost 0.133 meV per magnetic atom more, and along [1 −0.73 0], the hardest, 0.275. The barrier between the first two is K = 0.58 MJ/m³, to within about 0.03 from the k-points and how they are summed. The order has less symmetry than the crystal, and this is for the domain whose spins are reversed by the shortest step along [1 −1 0] and kept by that along [110].", "In meV per magnetic atom, the energy along [1 0.17 0] less that along c is made of +0.115 from spin–orbit coupling in second variation with smearing, +0.015 from removing the smearing and +0.003 from the dipolar fields between the atoms (without a sample's shape). Half the change in each element's spin–orbit energy is Sr +0.005, Ni +0.135, As −0.028, N +0.002. That splits what two elements cause together equally between them, and would add up to the first part if second order were exact.", "Orbital moments are means over a site's atoms, projected on orthogonalised (Löwdin) atomic orbitals, in second variation, and positive where parallel to the atom's spin.", "The dipolar part is summed over the spin density of the run without spin–orbit coupling. It leaves out each atom's field on itself, taking an atom to be all the points that lie nearest to it. With touching spheres as the atoms, it would be +0.004 meV per magnetic atom, in place of +0.003.", "In its projected form, r²SCAN sees the spin density only along the direction that is being tested, so a tilt of the spins away from that direction has no exchange field. Symmetry lets the spins cant when they lie along some of these directions. The projected form leaves out the energy of that canting, which can exceed the whole anisotropy, and reverse its sign.", "The finest k-mesh has 1,152 points. The directions' energies are summed on it by tetrahedra, which have no smearing but converge more slowly with the k-mesh. The density, the spin and orbital moments and the elements' shares have a Gaussian smearing of 0.1 eV. The PAW data and the cutoff, of 561 eV, are the defaults of the DFT code.", "The remaining notes are on the crystal's structure and ground state.", "In its magnetic order, a distortion shifts atoms by up to 0.01 Å, which is averaged out in the structure that is given."]}, "run_times": {"this_property": ["r²SCAN single point (20 atoms, 144 k-points, spin-polarised): 18 s on 16 vCPUs (Intel Xeon).", "NumPy and SciPy, dipolar sum over the spin density: 5 s on 16 vCPUs (Intel Xeon).", "r²SCAN single point with force-theorem magnetic anisotropy, continued from the converged state (20 atoms, 144 k-points, 1,152-point k-mesh for the non-self-consistent bands, spin-polarised): 4.5 min on 16 vCPUs (Intel Xeon).", "Together these used 79 vCPU-minutes."]}}